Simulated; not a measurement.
{"material": "amorphous Si₄₆H₂₇C₁₄N₁₃ at 2.032 g/cm³", "nominal_atomic_percent": {"C": 14.0, "H": 27.0, "N": 13.0, "Si": 46.0}, "how_its_cells_were_made": "Learned potentials (NEPs) cooled 6 melts of about 123 atoms (starting temperature 3200 to 3600 K) at 7 to 7.9 K/ps, at the stated density. Of several coolings of each, the amorphous one of lowest energy was annealed by the learned potential PET-MAD. The amorphous ones were 2 from NEP89 and 4 from the NEP fitted to PBEsol. VASP, in r²SCAN+rVV10 without spin, then relaxed each glass's atoms at 0 K. Springs hindered gas molecules from forming while it was hot. The density is an input. So fast a quench leaves far more dangling bonds than a real film has, and the composition may really crystallise or unmix.", "remarks": ["Some of these results are doubtful; see the notes after them."], "cell": "Number 4 of 6. One cell's values scatter about the glass's.", "atoms_in_the_cell": {"C": 17, "H": 34, "N": 16, "Si": 57}, "structure": {"method": "A learned potential's quench, last relaxed in r²SCAN+rVV10 by our DFT code.", "cubic_cell_side_angstrom": 11.902, "positions_angstrom": {"C": [[10.36, 0.67, 11.79], [11.13, 10.11, 9.75], [9.51, 5.3, 7.31], [0.24, 3.41, 7.45], [2.66, 5.0, 7.22], [3.78, 11.71, 4.1], [1.89, 11.36, 8.98], [0.53, 5.22, 0.83], [2.07, 4.25, 10.18], [2.68, 9.33, 3.36], [4.49, 0.14, 7.27], [2.89, 7.3, 5.84], [0.18, 8.59, 5.12], [11.1, 3.38, 10.32], [9.15, 2.33, 7.89], [1.18, 8.31, 8.17], [1.4, 1.32, 11.58]], "H": [[0.02, 5.91, 8.3], [10.15, 9.85, 0.44], [11.43, 9.61, 2.63], [7.77, 7.36, 6.64], [6.05, 7.9, 9.45], [10.06, 10.38, 4.49], [6.45, 10.3, 8.22], [11.31, 1.79, 5.39], [5.2, 11.52, 9.9], [5.82, 11.4, 1.29], [7.52, 5.93, 9.11], [5.59, 7.13, 4.82], [5.34, 6.53, 1.77], [11.86, 6.02, 10.3], [7.38, 5.9, 4.2], [8.89, 6.44, 2.4], [7.06, 3.92, 0.81], [8.66, 11.47, 8.03], [6.75, 0.04, 4.84], [10.34, 7.06, 0.75], [6.27, 1.78, 0.93], [8.73, 8.84, 9.72], [5.53, 9.62, 2.76], [5.18, 5.79, 6.44], [5.26, 7.86, 11.66], [7.68, 0.07, 11.69], [7.7, 8.19, 3.58], [3.28, 11.18, 11.38], [8.54, 10.43, 2.45], [3.98, 2.2, 10.92], [3.73, 10.12, 1.17], [4.81, 4.82, 10.15], [2.75, 5.72, 2.43], [5.29, 7.71, 7.21]], "N": [[11.48, 1.04, 9.15], [0.68, 11.27, 4.34], [0.23, 5.83, 5.73], [0.76, 10.55, 0.06], [4.84, 9.53, 5.36], [9.68, 6.98, 4.88], [1.62, 0.98, 6.47], [11.71, 10.72, 7.04], [11.69, 6.45, 2.99], [3.55, 6.82, 9.09], [2.39, 10.21, 6.28], [2.87, 3.5, 0.99], [3.0, 2.38, 8.42], [3.35, 6.1, 0.0], [4.04, 9.49, 8.57], [10.16, 8.2, 7.4]], "Si": [[8.09, 2.61, 9.5], [11.77, 4.71, 2.59], [11.65, 8.94, 6.94], [2.99, 8.87, 1.56], [1.97, 3.67, 8.35], [9.74, 3.27, 2.62], [9.03, 5.87, 9.12], [2.1, 11.2, 3.27], [2.02, 8.74, 5.04], [0.39, 4.72, 10.88], [10.58, 1.07, 1.77], [1.18, 0.86, 1.62], [2.71, 2.51, 2.44], [5.13, 10.89, 8.56], [8.63, 0.0, 2.7], [4.43, 9.97, 3.69], [11.42, 9.99, 4.07], [11.38, 6.94, 4.61], [11.9, 11.34, 8.7], [6.3, 3.42, 8.08], [2.4, 6.86, 7.71], [0.68, 2.38, 5.93], [6.35, 0.73, 1.97], [1.01, 11.38, 6.01], [8.03, 2.99, 4.61], [1.91, 11.51, 10.93], [3.98, 11.0, 5.84], [5.57, 2.83, 5.11], [4.73, 7.98, 8.83], [11.74, 6.96, 1.27], [5.95, 1.41, 6.98], [8.39, 6.88, 3.72], [8.33, 0.76, 7.2], [2.37, 9.79, 8.14], [10.94, 10.74, 11.45], [4.67, 7.84, 5.73], [8.57, 1.24, 11.41], [4.6, 1.4, 3.45], [1.55, 3.73, 4.07], [4.54, 4.49, 6.85], [9.4, 4.15, 10.62], [9.22, 7.01, 6.55], [1.11, 8.78, 0.17], [4.42, 7.2, 0.81], [11.59, 1.63, 10.81], [8.14, 0.63, 4.88], [2.74, 0.87, 7.87], [2.0, 5.52, 5.55], [11.41, 5.1, 7.16], [9.89, 8.07, 9.18], [8.45, 3.37, 0.67], [8.45, 3.77, 6.88], [2.39, 5.15, 1.1], [0.16, 8.48, 9.84], [3.48, 5.49, 10.3], [2.65, 2.75, 11.3], [10.93, 2.54, 8.54]]}}, "density": {"method": "It's an input.", "g_per_cm3": 2.03}, "pressure": {"method": "The static pressure at that density, in r²SCAN+rVV10 by our DFT code.", "known_error": "It was within 1.5 GPa of VASP's in 19 films. It depends on the quench, and isn't a prediction of a deposited film's stress.", "gpa": -2.5}, "thermal_conductivity": {"method": "Calculated by the harmonic theory of Allen and Feldman, in r²SCAN+rVV10 without spin, by our plane-wave PAW DFT code. That relaxed the cell's atoms again at its volume, to 0.003 eV/Å, and found its force constants by perturbation theory, at 500 eV and the k-point (¼, ¼, ¼). They were interpolated to 4×4×4 wavevectors, with the long-ranged forces of the Born charges. A mode's diffusivity sums its couplings to the others by the heat flux, and we gave that sum's delta function a Gaussian's standard deviation of 1.5 meV, which is four spacings of the lower half of the modes. The modes have Bose–Einstein statistics, and the structure is frozen at every temperature. Anharmonicity, the long free paths of sound waves, any electrons' heat and a film's interfaces are left out.", "known_error": "It failed its check, and can read far too low. For 17 films of silicon nitride, silicon and carbon at room temperature, it gave a median 0.7 of the measured value, and 0.4 to 1.0 for eight in ten. It told them apart no better than one constant does. Hydrogenated silicon came out at a third of the measured value, and a bulk diamond-like carbon at under a tenth. Three carbon films read 0.8 to 1.5 at room temperature, and 0.4 to 0.9 at 100 K.", "at_300_k_w_per_m_k": 0.563, "along_x_y_and_z_at_300_k_w_per_m_k": [0.346, 0.678, 0.664], "by_temperature_w_per_m_k": {"100 K": 0.272, "150 K": 0.386, "200 K": 0.465, "250 K": 0.521, "300 K": 0.563, "400 K": 0.617, "500 K": 0.649, "600 K": 0.669}}, "dielectric_response": {"method": "Perturbation theory in r²SCAN+rVV10 by our DFT code, on a shifted 2×2×2 mesh, with the ions' part from the harmonic modes at Γ. One soft mode can dominate that part in a cell.", "known_error": "These weren't checked against measurements, and defect levels in a quenched cell's gap can inflate them. In 16 cells the electronic constant was a median 7% above that of a method in VASP, and the static one 11%.", "electronic_dielectric_constant": 5.97, "static_dielectric_constant": 9.03, "mean_born_charges_e": {"C": -2.47, "H": -0.52, "N": -2.67, "Si": 1.79}}, "notes_on_the_results": {"remarks": ["The cells together hold free molecules, which a real film might lose: 1 CH4."]}, "run_times": ["r²SCAN+rVV10 relaxation, perturbation theory with a field and Allen–Feldman sums in our DFT code (124 atoms): 1,471 s on 16 vCPUs (AMD EPYC)."]}